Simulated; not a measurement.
{"formula": "Sr3Pt2Ga9", "space_group": "Immm", "property": "plasma frequency and Fermi velocity", "method": {"name": "r²SCAN", "program": "The DFT code and BoltzTraP2 26.3.1", "known_error": "In our tests on 28 metals, its plasma frequencies missed the measured ones by 13% in the median and were mostly too high, most of all in the magnets Fe and FeSn, at 1.7 and 2.6 times the measured."}, "notes": ["BoltzTraP2 interpolated the bands from 901 irreducible k-points. The sums over the Fermi surface are at 300 K, without spin–orbit coupling. The plasma frequency is Drude's, unscreened. All electrons are taken to have one mean free path λ, which isn't calculated. Correlations that make electrons heavier are left out."], "structure": {"cell": {"a": 4.36, "b": 10.313, "c": 12.673}, "sites": [["Sr", "2a", 0, 0, 0], ["Sr", "4i", 0, 0, 0.3184], ["Pt", "4h", 0, 0.2369, 0.5], ["Ga", "2d", 0.5, 0, 0.5], ["Ga", "8l", 0, 0.2809, 0.1213], ["Ga", "8l", 0, 0.3613, 0.3268]], "relaxed_in": "r²SCAN", "starting_structure": "a calculated one from the Alexandria database"}, "values": {"plasma_frequency_eV": 3.55, "rms_fermi_velocity_1e5_m_per_s": 5.33, "resistivity_times_mean_free_path_1e-16_ohm_m2": 22.2, "lowest_plasma_frequency_eV": 2.36, "highest_plasma_frequency_eV": 4.3, "resistivity_times_mean_free_path_along_best_axis_1e-16_ohm_m2": 15.7, "resistivity_times_mean_free_path_along_worst_axis_1e-16_ohm_m2": 42.9}, "ground_state": {"method": "r²SCAN", "program": "dft", "energy_above_hull_meV_per_atom": 91, "magnetic_order": "none"}, "notes_on_the_results": {"notes": ["The plasma frequency is 4.30 eV along a, 3.71 along b and 2.36 along c, with a root mean square of 3.55. On their own k-mesh, these sums have 0.35 states per eV and atom at the Fermi level.", "The resistivity times λ is 15.7 × 10⁻¹⁶ Ω m² along a, 20.6 along b and 42.9 along c, with a harmonic mean of 22.2."]}, "run_times": {"this_property": ["r²SCAN single point with band energies, 7 runs (14 atoms, 160 k-points): from 13 s (bands at 335 k-points) to 54 s (bands at 320 k-points) on 16 vCPUs, summing to 3.4 min.", "BoltzTraP2, band interpolation and Boltzmann transport, 4 runs (14 atoms, 7 bands): from 3 s (135 irreducible k-points) to 11 s (901 irreducible k-points) on 4 vCPUs (AMD EPYC), summing to 24 s.", "Together these used 55 vCPU-minutes."]}}